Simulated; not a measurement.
{"formula": "MgSnP2", "space_group": "I-42d", "property": "point defect", "of": {"defect": "Sb on Sn's site"}, "method": {"name": "HSE06 supercell at one k-point, with the atoms held where r²SCAN left them after a search in PBEsol, and corrected for its size", "program": "VASP 6.6.1, with our DFT code for the band gap and the permittivities, and pydefect 0.10.1 for the correction", "known_error": "Twenty donors' levels were 0.13 eV from measured ones on average, but the eight deeper than 0.1 eV were 0.3 off and the worst 1.2."}, "notes": ["Charges from +1 to −1 were calculated, in a supercell of 48 atoms whose images lie 11.0 Å apart. There, at one mean-value k-point, away from Γ, VASP relaxed eight defect structures with PBEsol, and then, with r²SCAN, the best at each charge that the defect held. A relaxation stops, often at its first step in the second functional, once it is predicted to gain under 4 meV more in the first or 8 meV in the second, and that gain is counted. One that runs out of steps may have up to 50 meV left. The size correction (after Kumagai and Oba) uses a static permittivity of 10.4 to 11.1 by axis.", "VASP then ran HSE06 on three of the defect's structures and on the perfect cell, with the atoms held. Those are the states that were stable in r²SCAN or might become so, and the hybrid hasn't tested any other charge. The valence-band top is the perfect cell's highest level, moved by r²SCAN's step from its k-point to the true top, and the gap of 2.1 eV is HSE06's by our DFT code. These values leave out spin–orbit coupling, which hardly changes the ground state's gap.", "Only the nearest neighbours are listed, so longer bonds may be left out.", "The remaining notes are on the crystal's structure and ground state.", "The gap in r²SCAN is typically 20 to 30% too narrow, by our tests."], "caution": "Some of these results are doubtful; see the notes after them.", "values": {"host_band_gap_eV": 2.09, "stable_charges": [1, 0, -1], "transition_levels": [{"charges": "+1/0", "above_valence_band_eV": 1.64, "below_conduction_band_eV": 0.46}, {"charges": "0/-1", "above_valence_band_eV": 2.0, "below_conduction_band_eV": 0.09}]}, "structure": {"cell": {"a": 5.901, "c": 11.496}, "sites": [["Mg", "4a", 0, 0, 0], ["Sn", "4b", 0, 0, 0.5], ["P", "8d", 0.2537, 0.25, 0.125]], "relaxed_in": "r²SCAN", "starting_structure": "a calculated one from the Materials Project"}, "ground_state": {"method": "r²SCAN", "program": "our DFT code", "energy_above_hull_meV_per_atom": 0, "magnetic_order": "none"}, "notes_on_the_results": {"notes": ["As the Fermi level rises through the gap, the defect's charge goes from +1 to 0, then −1. (+1/0) lies 1.64 eV above the valence-band top and 0.46 eV below the conduction-band bottom. (0/−1) lies 2.00 eV above the valence-band top and 0.09 eV below the conduction-band bottom.", "Counting from the valence-band top, the study from r²SCAN's energies, in the same gap, has (+1/0) at 1.51 eV; (0/−1) at 1.93 eV.", "At a charge of +1, it has 4 P at 2.51 Å, where Sn had 4 P at 2.52 Å. At a charge of 0, with one unpaired electron and 85% of the atoms' spin on four P and one Sb, it has 4 P at 2.59 Å, where Sn had 4 P at 2.52 Å. At a charge of −1, it has 4 P at 2.61 to 2.71 Å, where Sn had 4 P at 2.52 Å.", "The level (0/−1) lies so near the conduction-band bottom that the charge −1 may not be stable."]}, "run_times": {"this_property": ["Our DFT code, r²SCAN single point (8 atoms, 75 k-points): 9 s on 4 vCPUs (Intel Xeon Platinum 8488C).", "Our DFT code, HSE06 single point with band energies (8 atoms, 75 k-points, bands at 3 k-points): 26 s on 16 vCPUs (AMD EPYC).", "Our DFT code, r²SCAN single point with band energies (8 atoms, 5×5×5 k-mesh, bands at 4 k-points): 4 s on 4 vCPUs (AMD EPYC 9R45).", "Our DFT code, r²SCAN DFPT Γ-point phonons, permittivity and Born charges with their ground state (8 atoms, 75 k-points, 7×7×7 k-mesh for the density and further k-points of its own for the field's response): 73 s on 4 vCPUs (Intel Xeon 6975P-C).", "pydefect, finite-size charge corrections, 14 runs: 2 to 4 s each on 4 vCPUs (Intel Xeon), summing to 30 s.", "Its runs, timed or not, include those on the perfect crystal, and the semilocal search for the defect's structures."]}}